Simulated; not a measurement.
{"formula": "CaVOSe2", "space_group": "C2/m", "property": "phonon spectrum", "method": {"name": "harmonic phonons by finite displacements in r²SCAN", "program": "The DFT code for the forces and phonopy 4.13 for the interpolation, with our own scripts for the force constants and sums", "known_error": "In our tests on crystals that r²SCAN makes magnetic metals, the highest optical frequency at Γ, without any longitudinal shift, was typically 4% from the measured one and at worst 19% (12 crystals), but it gave a stable ferromagnet (hcp Co) a large imaginary mode in two programs."}, "notes": ["The force constants are from frozen waves at 6 distinct wavevectors, on a superlattice that is at least 7 Å across.", "The electrons are smeared by 0.15 eV, which weakens any anomaly that comes from the Fermi surface.", "On a superlattice under 10 Å across the displacements may be off by 5% or more, since it has few of the long waves on which they rest.", "The sums over the modes are given whether or not the crystal survives to each temperature, and leave out anharmonicity, thermal expansion, the electrons' part and the spins' part.", "The forces are those of its calculated ferrimagnetic order at 0 K.", "The k-points can move a metal's low modes far: in our tests a denser mesh raised one by half in one metal, and made a large imaginary one real in another.", "The spectrum is that of this magnetic state, and weak moments that the real metal lacks could hide an instability.", "An instability that the Fermi surface causes between the calculated wavevectors could be missed, as could a weak one to a uniform strain.", "The Debye temperature is that of a Debye spectrum with the same mean frequency, and can lie far from the usual one, which rests on the sound waves.", "The dispersion's lines are in the reciprocal axes of the conventional cell, and run from Γ up to the wave that doubles the primitive cell. A point with * is interpolated, which is least sure for the lowest branches, and can make a real mode imaginary. On a superlattice under 10 Å across, a low mode with * can be off by half or more, as one was in our test of HfVGe.", "Wavevectors q are in the reciprocal axes of the conventional cell.", "The remaining notes are on the crystal's structure and ground state.", "Without a U, r²SCAN can turn an insulating sulfide or selenide with moments into a metal, as r²SCAN did GaV₄S₈ in our tests, though most such metals had no gap in HSE06 either.", "r²SCAN can give a metal moments that are too large, or that the real one lacks, and can choose the wrong order."], "structure": {"cell": {"a": 11.48, "b": 3.693, "c": 8.596, "beta": 92.7}, "sites": [["Ca", "4i", 0.2252, 0, 0.3217], ["V", "2a", 0, 0, 0], ["V", "2d", 0, 0.5, 0.5], ["O", "4i", 0.3496, 0, 0.5509], ["Se", "4i", 0.0548, 0, 0.7075], ["Se", "4i", 0.3576, 0, 0.9465]], "relaxed_in": "r²SCAN", "starting_structure": "a calculated one, made by putting other elements into a structure from the Materials Project or the Crystallography Open Database and relaxing it with the learned potential PET-OMat"}, "values": {"has_imaginary_modes": false, "highest_frequency_cm-1": 689, "optical_frequencies_at_gamma_cm-1": [71, 83, 84, 88, 107, 125, 131, 132, 144, 150, 157, 169, 172, 174, 181, 193, 202, 226, 241, 244, 259, 316, 346, 347, 362, 554, 676], "frequencies_at_zone_boundary_cm-1": {"q = (0, 0, 1/2)": [40, 49, 50, 64, 87, 88, 90, 115, 118, 133, 136, 147, 148, 151, 166, 169, 170, 189, 203, 205, 221, 247, 252, 261, 316, 344, 347, 362, 557, 676], "q = (1, 0, 0)": [52, 54, 83, 88, 95, 104, 105, 107, 127, 137, 138, 148, 148, 160, 168, 172, 178, 182, 184, 190, 202, 242, 261, 284, 334, 339, 345, 354, 649, 681], "q = (1, 0, 1/2)": [64, 74, 75, 77, 92, 95, 110, 125, 127, 129, 144, 151, 155, 158, 165, 170, 174, 182, 188, 189, 229, 235, 269, 269, 329, 339, 345, 354, 652, 681], "q = (1/2, 1/2, 1/2)": [66, 101, 104, 105, 110, 115, 116, 125, 138, 140, 144, 146, 158, 167, 171, 172, 175, 184, 190, 192, 231, 240, 248, 263, 304, 323, 362, 379, 587, 644], "q = (1/2, 1/2, 0)": [73, 99, 102, 107, 108, 110, 125, 130, 133, 143, 144, 148, 154, 159, 174, 175, 178, 188, 190, 197, 228, 234, 248, 261, 304, 329, 360, 381, 582, 644]}, "dispersion_cm-1": {"(ζ, 0, 0)": {"ζ = 0": [0, 0, 0, 71, 83, 84, 88, 107, 125, 131, 132, 144, 150, 157, 169, 172, 174, 181, 193, 202, 226, 241, 244, 259, 316, 346, 347, 362, 554, 676], "ζ = 1/2*": [36, 38, 73, 81, 83, 94, 99, 110, 123, 134, 134, 145, 150, 164, 166, 171, 176, 179, 188, 196, 217, 236, 262, 268, 324, 340, 350, 357, 592, 687], "ζ = 1": [52, 54, 83, 88, 95, 104, 105, 107, 127, 137, 138, 148, 148, 160, 168, 172, 178, 182, 184, 190, 202, 242, 261, 284, 334, 339, 345, 354, 649, 681]}, "(0, ζ, 0)": {"ζ = 0": [0, 0, 0, 71, 83, 84, 88, 107, 125, 131, 132, 144, 150, 157, 169, 172, 174, 181, 193, 202, 226, 241, 244, 259, 316, 346, 347, 362, 554, 676], "ζ = 1/2*": [73, 96, 100, 107, 108, 116, 122, 132, 132, 140, 146, 148, 154, 160, 172, 175, 181, 188, 195, 203, 218, 232, 253, 257, 310, 319, 370, 373, 581, 645], "ζ = 1": [52, 54, 83, 88, 95, 104, 105, 107, 127, 137, 138, 148, 148, 160, 168, 172, 178, 182, 184, 190, 202, 242, 261, 284, 334, 339, 345, 354, 649, 681]}, "(0, 0, ζ)": {"ζ = 0": [0, 0, 0, 71, 83, 84, 88, 107, 125, 131, 132, 144, 150, 157, 169, 172, 174, 181, 193, 202, 226, 241, 244, 259, 316, 346, 347, 362, 554, 676], "ζ = 1/4*": [24, 30, 49, 63, 77, 88, 100, 109, 125, 128, 132, 146, 149, 161, 164, 169, 171, 187, 198, 202, 223, 244, 248, 260, 316, 345, 347, 362, 556, 676], "ζ = 1/2": [40, 49, 50, 64, 87, 88, 90, 115, 118, 133, 136, 147, 148, 151, 166, 169, 170, 189, 203, 205, 221, 247, 252, 261, 316, 344, 347, 362, 557, 676]}}, "density_of_states": {"bin_width_cm-1": 40, "percent_of_modes": [0, 6, 17, 21, 19, 10, 6, 3, 7, 4, 0, 0, 0, 0, 2, 1, 3, 1]}, "mean_frequency_cm-1": 211, "mean_frequency_by_element_cm-1": {"Ca": 182, "V": 200, "O": 399, "Se": 137}, "debye_temperature_of_the_mean_frequency_K": 404, "widest_gap_cm-1": 171, "branch_groups": [{"branches": 24, "range_cm-1": [0, 283], "kinetic_energy_percent": {"Se": 50, "Ca": 24, "V": 23}}, {"branches": 4, "range_cm-1": [304, 381], "kinetic_energy_percent": {"O": 88}}, {"branches": 2, "range_cm-1": [552, 689], "kinetic_energy_percent": {"O": 81, "V": 18}}], "zero_point_energy_meV_per_atom": 39.2, "vibrational_free_energy_meV_per_atom": {"50 K": 39, "100 K": 36, "200 K": 19, "298 K": -7, "600 K": -130, "1000 K": -351}, "vibrational_entropy_J_per_K_mol_atoms": {"50 K": 2.6, "100 K": 9.5, "200 K": 21.6, "298 K": 30.1, "600 K": 46.6, "1000 K": 59.1}, "isochoric_heat_capacity_J_per_K_mol_atoms": {"50 K": 6.0, "100 K": 14.0, "200 K": 20.3, "298 K": 22.4, "600 K": 24.2, "1000 K": 24.7}, "isochoric_specific_heat_at_298_K_J_per_g_K": 0.424, "mean_on_site_force_constant_N_per_m": {"Ca": 88, "V": 162, "O": 173, "Se": 98}, "rms_displacement_along_one_axis_at_298_K_Å": {"Ca": 0.095, "V": 0.093, "O": 0.086, "Se": 0.089}, "rms_displacement_along_one_axis_at_0_K_Å": {"Ca": 0.052, "V": 0.047, "O": 0.057, "Se": 0.042}, "rms_displacement_by_axis_at_298_K_Å": {"Ca": {"a": 0.104, "b": 0.085, "c": 0.096}, "V": {"a": 0.079, "b": 0.098, "c": 0.099}, "O": {"a": 0.074, "b": 0.09, "c": 0.092}, "Se": {"a": 0.091, "b": 0.086, "c": 0.09}}}, "ground_state": {"method": "r²SCAN", "program": "dft", "energy_above_hull_meV_per_atom": 98, "magnetic_order": "ferrimagnetic", "kind_of_order_is_decided_in_this_method": false}, "notes_on_the_results": {"notes": ["The zone's boundary is listed only where a wave doubles the cell. The softest mode there has 44% of its kinetic energy on Se, 30% on Ca and 17% on V, and moves the atoms mostly along a."]}, "run_times": {"this_property": ["r²SCAN single point, 90 runs (spin-polarised): from 40 s (10 atoms, 336 k-points) to 3.6 min (20 atoms, 168 k-points) on 16 vCPUs (AMD EPYC), summing to 3.1 h.", "phonopy, phonon spectrum and thermal properties from given force constants (10 atoms): 2 s on 4 vCPUs (Intel Xeon).", "phonopy, phonon density of states from given force constants (10 atoms): 2 s on 4 vCPUs (Intel Xeon).", "phonopy, phonon dispersion from given force constants (10 atoms): 2 s on 4 vCPUs (Intel Xeon).", "Together these used 50 vCPU-hours."]}}